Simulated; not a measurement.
{"formula": "SnS", "space_group": "Cmcm", "property": "Seebeck coefficient against doping and temperature", "of": {"carriers": "electrons"}, "method": {"name": "Boltzmann equation at a constant relaxation time, on HSE06's bands with spin–orbit coupling, as our own script fitted them to its levels and r²SCAN's", "program": "The DFT code and BoltzTraP2 26.3.1", "known_error": "In our tests on 16 doped crystals with gaps under 1 eV in r²SCAN, it missed 66 measured coefficients by 20 μV/K in the median, and nine in ten by under 70."}, "notes": ["BoltzTraP2 interpolated the bands from 280 k-points that symmetry leaves distinct, and misses further points near the edges by about 1 meV.", "Each mass is that of one parabolic band with as many electrons and the same conductivity or Seebeck coefficient.", "The values without an axis are for grains of all orientations side by side.", "While one sign of carrier conducts, the coefficient depends on how the relaxation time changes with energy, and not on its length. The second set of values has scattering in proportion to the density of states, which in doped crystals missed measurements by more, nearly always falling short, and sometimes had the wrong sign.", "Doping only moves the Fermi level in the static crystal's bands, which is crude at 10²¹ per cm³. Phonon drag and polarons are left out, and whether the crystal can be so doped or so heated isn't calculated."], "caution": "The crystal's structure or ground state is in some doubt; see the notes after the results.", "values": {"net_doping_per_cm3": [1e+18, 1e+19, 1e+20, 1e+21], "seebeck_coefficient_microvolt_per_K": {"300 K": [-455, -261, -97, -32], "600 K": [-546, -349, -165, -62], "900 K": [-602, -405, -216, -91]}, "seebeck_coefficient_with_scattering_by_density_of_states_microvolt_per_K": {"300 K": [-405, -215, -68, -2], "600 K": [-497, -301, -124, -10], "900 K": [-547, -351, -164, -25]}, "seebeck_coefficient_by_axis_microvolt_per_K": {"a": {"300 K": [-455, -261, -98, -31], "600 K": [-547, -350, -166, -63], "900 K": [-604, -407, -218, -92]}, "b": {"300 K": [-454, -260, -96, -30], "600 K": [-545, -348, -164, -59], "900 K": [-600, -404, -215, -86]}, "c": {"300 K": [-455, -261, -97, -38], "600 K": [-545, -348, -164, -68], "900 K": [-601, -406, -217, -102]}}, "conductivity_over_relaxation_time_1e18_per_ohm_m_s": {"300 K": [0.065, 0.65, 6.4, 60], "600 K": [0.064, 0.64, 6.3, 59], "900 K": [0.063, 0.63, 6.2, 58]}, "conductivity_over_relaxation_time_by_axis_1e18_per_ohm_m_s": {"a": {"300 K": [0.082, 0.82, 8.1, 78], "600 K": [0.081, 0.81, 8.1, 77], "900 K": [0.08, 0.8, 8.0, 76]}, "b": {"300 K": [0.081, 0.81, 7.9, 72], "600 K": [0.079, 0.79, 7.8, 71], "900 K": [0.077, 0.77, 7.6, 69]}, "c": {"300 K": [0.032, 0.32, 3.2, 29], "600 K": [0.031, 0.31, 3.1, 29], "900 K": [0.031, 0.31, 3.0, 30]}}, "undoped_seebeck_coefficient_microvolt_per_K": {"900 K": -379}, "undoped_seebeck_coefficient_with_scattering_by_density_of_states_microvolt_per_K": {"900 K": -652}, "undoped_seebeck_coefficient_by_axis_microvolt_per_K": {"a": {"900 K": -680}, "b": {"900 K": -278}, "c": {"900 K": -91}}, "undoped_conductivity_over_relaxation_time_1e18_per_ohm_m_s": {"900 K": 0.0034}, "undoped_conductivity_over_relaxation_time_by_axis_1e18_per_ohm_m_s": {"a": {"900 K": 0.0036}, "b": {"900 K": 0.0046}, "c": {"900 K": 0.0021}}, "undoped_carriers_of_each_sign_per_cm3": {"900 K": 4e+16}, "fermi_level_above_the_conduction_band_bottom_eV": {"300 K": [-0.07, -0.01, 0.1, 0.45], "600 K": [-0.2, -0.07, 0.08, 0.44], "900 K": [-0.35, -0.16, 0.04, 0.42]}, "conductivity_mass_in_electron_masses": {"300 K": [0.43, 0.43, 0.44, 0.47], "600 K": [0.44, 0.44, 0.45, 0.48], "900 K": [0.45, 0.45, 0.45, 0.48]}, "seebeck_mass_in_electron_masses": {"300 K": [0.74, 0.74, 0.75, 1.1], "600 K": [0.75, 0.75, 0.76, 1.1], "900 K": [0.78, 0.78, 0.79, 1.1]}, "highest_power_factor_over_relaxation_time_1e10_W_per_m_K2_s": {"300 K": 6.2, "600 K": 23, "900 K": 49}, "doping_at_that_power_factor_per_cm3": {"300 K": 5e+19, "600 K": 1e+21, "900 K": 1e+21}, "seebeck_coefficient_at_that_power_factor_microvolt_per_K": {"300 K": -134, "600 K": -62, "900 K": -91}, "with_a_coefficient_of_at_least_100_microvolt_per_K": {"highest_power_factor_over_relaxation_time_1e10_W_per_m_K2_s": {"600 K": 18, "900 K": 44}, "doping_at_that_power_factor_per_cm3": {"600 K": 2e+20, "900 K": 7e+20}, "seebeck_coefficient_at_that_power_factor_microvolt_per_K": {"600 K": -124, "900 K": -101}}, "gap_of_these_bands_eV": 1.31}, "structure": {"cell": {"a": 3.718, "b": 11.409, "c": 5.657}, "sites": [["Sn", "4c", 0, 0.1469, 0.25], ["S", "4c", 0, 0.8034, 0.25]], "relaxed_in": "r²SCAN+rVV10", "starting_structure": "a calculated one from the Materials Project"}, "ground_state": {"method": "r²SCAN+rVV10", "program": "dft", "energy_above_hull_meV_per_atom": 112, "magnetic_order": "none"}, "notes_on_the_results": {"notes": ["The bands are r²SCAN's, corrected by a fit to HSE06's own levels at 70 k-points. Near the edges the fit misses a point that is left out of it by about 1 meV, on average.", "The bands have a gap of 1.31 eV, against a gap of 0.92 eV in r²SCAN with spin–orbit coupling.", "Within 0.3 eV of their bottom, the conduction bands have minima at a point near k = (0.38, 0.01, 0) (2 valleys). Here k is in the reciprocal axes of the conventional cell. Valleys with a barrier of under 15 meV between them count as one.", "The undoped values hang on the gap, and the coefficient above all on the assumption that electrons and holes have the same relaxation time. At 900 K they hold only for a perfect crystal, since a real one's defects can outnumber so few carriers. At 300 and 600 K the gap is too wide for the sums to give them.", "The highest power factor is sought among the dopings of 10¹⁷ to 10²¹ per cm³ that give the coefficient the carriers' own sign, and leave the Fermi level within 0.5 eV of the gap. At 600 and 900 K it is still rising at one of those limits. At 600 and 900 K its coefficient is under 100 μV/K in size, so the carriers' own conduction of heat would leave a poor thermoelectric.", "The remaining notes are on the crystal's structure and ground state.", "The crystal lies 112 meV per atom above another structure of this formula, a measured one (COD 8104281) in space group Pnma.", "At its size, the gap in r²SCAN+rVV10 is typically 20 to 40% too narrow, by our tests, and can be under half the real one."]}, "run_times": {"this_property": ["r²SCAN single point, 2 runs (4 atoms): 5 s (72 k-points) and 6 s (320 k-points) on 4 vCPUs (AMD EPYC).", "r²SCAN single point with band energies, 2 runs (4 atoms, 192 k-points): 6 s (bands at 27 k-points) and 12 s (bands at 190 k-points) on 4 vCPUs (AMD EPYC).", "r²SCAN+SOC single point with band energies, 3 runs (4 atoms, 144 k-points): from 9 s (bands at 71 k-points) to 15 s (bands at 167 k-points) on 16 vCPUs (AMD EPYC), summing to 34 s.", "r²SCAN+SOC single point with band energies, 3 runs (4 atoms, 144 k-points): from 10 s (bands at 7 k-points) to 11 s (bands at 22 k-points) on 4 vCPUs (AMD EPYC), summing to 31 s.", "Gaussian-process model of a hybrid's correction to the bands, 3 runs: 1 s each on 4 vCPUs (AMD EPYC), summing to 3 s.", "HSE06+SOC single point with band energies, 2 runs (4 atoms, 72 k-points, light settings): 49 s (bands at 20 k-points) and 55 s (bands at 28 k-points) on 16 vCPUs (AMD EPYC).", "BoltzTraP2, band interpolation and Boltzmann transport (4 atoms, 4 bands, 280 irreducible k-points): 5 s on 4 vCPUs (AMD EPYC).", "BoltzTraP2, band interpolation and search for valleys (4 atoms, 4 bands, 280 irreducible k-points): 4 s on 4 vCPUs (AMD EPYC).", "Together these used 42 vCPU-minutes."]}}